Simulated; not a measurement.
{"step": "SiHCl3* → SiHCl2* + Cl*", "covered_by": "F*, 18 in the cell, or 14.5 a nm²", "face": "tetragonal WSi₂(112)", "about": "Part of a network of reactions for the thermal atomic layer deposition of WSi2 on itself. The slab was cut from the crystal at rev-vdW-DF2's lattice (a = 3.226, c = 7.858 Å), and is 8.4 Å thick, with its lowest 57% of atoms held and Si outermost. In rev-vdW-DF2 it had the lowest surface energy of 19 endings of 9 low-index faces that aren't polar, each in its smallest cell, at chemical potentials midway between those of the film's equilibria with its two neighbouring solids. In rev-vdW-DF2's tests of this slab with Cl, CO and an adatom, a finer k-mesh than the energies' moved an energy of adsorption by up to 0.005 eV (0.3%), a wider cell (where the site was the same) by 0.04 eV (2.4%), and more held layers by 0.09 eV (5.5%), where the percentages are of those energies' mean size. Its outer atoms shift off their symmetric places, in patterns that lie within 0.02 eV a cell of one another. The film is taken to be this form of the crystal, though it may grow in another, or be amorphous.", "method": "Plane-wave PAW DFT in our DFT code. rev-vdW-DF2 made the structures and vibrations, from starts that learned potentials proposed, and r²SCAN+rVV10, optB88-vdW and RPBE are single points on those structures. optB88-vdW is close kin to rev-vdW-DF2, so their agreement shows little. RPBE has no dispersion, so it binds large fragments too weakly, to the slab and to each other. A star marks what is adsorbed. Energies are electronic, with no zero-point energy unless they say so. PET-MAD ran with D3 dispersion. The slab is W24Si60, with its lowest 48 atoms held, in a cell of 1.24 nm² by 25 Å, with a dipole correction. Its k-mesh is 2×2 shifted for structures and 3×3 for energies, which are extrapolated from a Gaussian smearing of 0.2 eV. Each energy had a search for lower electronic states. rev-vdW-DF2's also tested for a magnet, and the other methods have spin only where it found one. In a bond or a structure the slab's atoms are marked (s) and the layer's (l), and z is from the slab's highest atom under the layer alone. Atoms count as bonded within 1.22 times the sum of their covalent radii plus 0.1 Å, and hollows of different stacking aren't told apart. Wavenumbers are with the slab held still, so by the reduced mass the stretch of a bond to one of its atoms is too low, by up to about half where that atom is much the lighter. The layer is held still too, so the stretch of a heavy atom's bond to one of its light atoms can be several times too low. The layer's copies are spectators, and whatever the equation names is added to them. Every structure has that same count, which stay whole on the slab but are arranged anew, and its energy is taken against the layer alone, as its own search arranged it, which needn't be the lowest way. What is added can squeeze the spectators into the rest of a small cell, which can cost more than on a wide face at this coverage. Only a metal atom that is added, bare or in a complex, may bond to spectators, and not if one of its ligands is their like. Any other bond to one counts as another species, and so as another step. Whether such a layer would form, or last at a process's temperature, isn't tested here. Each reactant and product is at its lowest found, in a cell of its own with the whole layer. But SiHCl3* was sought by landing the free molecule, so a lower form may lie behind a barrier. A path may pass through such a form, and the values still count from the given one.", "the_layer_alone_in_rev-vdW-DF2": {"copies_by_their_bonds": {"F to 1 Si": 12, "F to 1 Si and 1 W": 4, "F to 2 Si": 2}, "it_rebuilds_the_face": "It moves atoms of the slab by up to about 1.5 Å."}, "search": "The learned potential PET-MAD began 18 scans and 40 guesses with the bonds half made, tried tops in 112 further arrangements of the spectators, and refined the lowest. DFT tried 2 of its lowest paths, and a lower one may exist. Moves between sites, of the spectators too, are taken to be faster than the step.", "known_errors": ["Against 15 barriers of small molecules on Ru, Rh, Ir and NiAl, derived from measurements (three are those of functionals that match molecular beams, one of them RPBE), the mean absolute error was 0.41 eV (46% of the mean size) in rev-vdW-DF2, 0.50 (55%) in r²SCAN+rVV10, 0.35 (39%) in optB88-vdW and 0.16 (18%) in RPBE. On average rev-vdW-DF2 put the 7 from the gas 0.56 eV (77%) too low, the 5 splittings on the surface 0.29 eV (31%) too low and the 3 recombinations 0.28 eV (22%) too high. In rev-vdW-DF2, 29 differences between them of over 0.2 eV (0.87 on average) were 58% off, and 86% had the right sign. So rev-vdW-DF2 missed our pass mark (0.2 eV and 25%, with differences under 50% off and 85% right in sign). RPBE met it. Trends between faces are barely tested. No measured case had a halogen, a precursor or a large ligand, or was on Mo or a silicide.", "That check is of clean faces. Among spectators only two values were checked, water's binding among O on Ru and CO's barrier to burning among O on Rh (with 0.44 of a layer, against the measured 0.5), and the mean absolute error was 0.18 eV (20% of the mean size) in rev-vdW-DF2, 0.33 (37%) in r²SCAN+rVV10, 0.18 (21%) in optB88-vdW and 0.27 (30%) in RPBE. These are too few for a pass.", "A lower arrangement may exist. A fragment that is no step's reactant has seldom had such a start.", "Of 161 random states and tops on covered faces, a search twice as long from another seed found one lower by over 0.1 eV for 29 (18%), by 1.12 eV at most, and only a higher one for 25. It found one for 1 of the 2 that had none.", "In 14 random cases with no spin in the narrower cells, VASP's r²SCAN+rVV10 gave the saddles' heights over their two ends within 0.008 eV of this program's on average (1.0% of their mean size), and 0.04 eV at worst."], "outcome": "On the lowest proposed path DFT couldn't converge this step's saddle, so the barrier is only an estimate, which may be too high or too low. The top is no stationary point: DFT relaxed it with its reacting coordinates held where PET-MAD's path was highest, and with springs on any other bond within the adsorbate that was about to part. Its distances from the slab were held too, as a first relaxation slid away from that point or was otherwise unsound. ", "top_above_the_reactants_eV": {"clean": {"rev-vdW-DF2": 0.53, "r²SCAN+rVV10": 0.63, "optB88-vdW": 0.56, "RPBE": 0.67}}, "top_above_the_free_molecule_eV": {"clean": {"rev-vdW-DF2": 0.13, "r²SCAN+rVV10": 0.21, "optB88-vdW": 0.06, "RPBE": 0.89}}, "top_above_the_products_eV": {"clean": {"rev-vdW-DF2": 1.9, "r²SCAN+rVV10": 2.13, "optB88-vdW": 1.91, "RPBE": 1.98}}, "reaction_energy_eV": {"covered": {"rev-vdW-DF2": 0.57, "r²SCAN+rVV10": 0.32, "optB88-vdW": 0.62, "RPBE": 1.63, "range": "1.31 eV, 167% of their mean size (0.30 eV without RPBE)", "signs": "agree"}, "clean": {"rev-vdW-DF2": -1.37, "r²SCAN+rVV10": -1.5, "optB88-vdW": -1.35, "RPBE": -1.32}}, "in_rev-vdW-DF2": {"apart": {"SiHCl3*": "it lies clear of the slab", "Cl*": "Cl to 1 Si", "SiHCl2*": "Si to 1 Si"}, "at_the_top": {"bonds_to_the_slab_Å": {"Cl1–Si(s)": [2.07]}, "own_bonds_Å": {"Si2–H3": 1.55, "Si2–Cl4": 2.01, "Si2–Cl5": 2.02}, "bader_charge_e": -0.06, "bader_charges_e": {"Cl1": -0.69, "Si2": 2.35, "H3": -0.44, "Cl4": -0.64, "Cl5": -0.65}, "work_function_eV": {"the_layer_alone": 6.64, "with_it": 5.49}, "wavenumbers_cm-1": "37i 25 45 70 85 99 106 168 183 343 443 586 610 743 1535", "to_the_nearest_spectators_Å": ["Cl1–F(l) 2.75", "Cl1–F(l) 2.81", "Si2–F(l) 2.85"], "structure_Å": "Cl1 0.00 0.00 1.83; Si2 3.95 0.87 1.97; H3 3.91 1.14 0.44; Cl4 5.04 -0.59 2.80; Cl5 3.58 2.38 3.25; Si(s) -0.51 0.77 -0.02; F(l) -1.45 1.97 0.58; F(l) 0.00 -2.47 0.49; F(l) 6.41 0.91 0.53"}}, "notes": ["The two faces' tops are bound in unlike ways, so their difference includes a change of path.", "In RPBE the reactant lies above the free molecule at this structure, so barriers and rates from that state mean little there."], "doubts": ["Some of these results are doubtful; see the notes after them."], "notes_on_the_results": {"doubts": ["SiHCl3*, with the layer, moves an atom of the slab by about 1.41 Å, so it doesn't simply lie on the face as that was cut.", "Cl*, with the layer, moves an atom of the slab by about 1.37 Å, so it doesn't simply lie on the face as that was cut.", "SiHCl2*, with the layer, moves an atom of the slab by about 1.49 Å, so it doesn't simply lie on the face as that was cut.", "In rev-vdW-DF2 1 of 5 starts of SiHCl2* on the clean face didn't stay as they were. The lowest of those became SiCl2* + H*, 0.32 eV below the given state, which may be short-lived.", "The top, with the layer, moves an atom of the slab by about 2.02 Å, so it doesn't simply lie on the face as that was cut."]}, "run_times": ["a search for a fragment's layers with the learned potential PET-MAD (113 atoms): 4,293 s on 16 vCPUs (AMD EPYC).", "anneals by molecular dynamics, and relaxations with a learned potential, and not DFT (102 atoms): 101 s on one shared H100.", "relaxations with a learned potential, and not DFT (102 atoms): 2 s on one shared H100.", "rev-vdW-DF2 relaxation of a slab in our DFT code, 5 runs (102 atoms): 96 to 216 s each on 16 vCPUs (AMD EPYC, Intel Xeon).", "rev-vdW-DF2 single point on a slab in our DFT code, with a search for lower electronic states, 5 runs (102 to 107 atoms): 22 to 710 s each on 16 vCPUs (AMD EPYC, Intel Xeon).", "a search for a fragment's poses with the learned potential PET-MAD (89 atoms): 519 s on 16 vCPUs (AMD EPYC).", "a search for a step's saddles with the learned potential PET-MAD, 2 runs (89 to 107 atoms): 695 to 2,023 s each on 16 vCPUs (AMD EPYC).", "a search for a fragment's poses among spectators with the learned potential PET-MAD (107 atoms): 1,095 s on 16 vCPUs (AMD EPYC).", "rev-vdW-DF2 search for a saddle and its ends in our DFT code, with the learned potential PET-MAD choosing the steps, 2 runs (107 atoms): 1,641 to 1,888 s each on 16 vCPUs (Intel Xeon).", "r²SCAN+rVV10 single point on a slab in our DFT code, with a search for lower electronic states, 3 runs (102 to 107 atoms): 139 to 190 s each on 16 vCPUs (AMD EPYC, Intel Xeon).", "optB88-vdW single point on a slab in our DFT code, with a search for lower electronic states, 3 runs (102 to 107 atoms): 64 to 67 s each on 16 vCPUs (AMD EPYC, Intel Xeon).", "RPBE single point on a slab in our DFT code, with a search for lower electronic states, 3 runs (102 to 107 atoms): 36 to 78 s each on 16 vCPUs (Intel Xeon).", "rev-vdW-DF2 relaxation of a held top in our DFT code, with the learned potential PET-MAD choosing the steps (107 atoms): 239 s on 16 vCPUs (Intel Xeon).", "rev-vdW-DF2 force constants of an adsorbate by finite differences in our DFT code (107 atoms): 571 s on 16 vCPUs (Intel Xeon)."]}